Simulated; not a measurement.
{"formula": "BiIn2GaI6", "space_group": "R3", "property": "orbital make-up of the electronic states", "method": {"name": "r²SCAN+rVV10, with Löwdin's projections of the states", "program": "our DFT code", "known_error": "In our tests on 61 crystals, our DFT code and VASP agreed within 0.05 eV on a centre and 1 point on a share nine times in ten, but another choice of orbitals often changes a share by 10 to 60% of itself, and typically moves a centre by 0.1 eV, or by 0.3 for an early metal's d and 0.7 for a metal's p."}, "notes": ["Our DFT code projects the states on free atoms' orbitals, made orthogonal by Löwdin's method, and our own script averages over energy, so counts and shares are approximate.", "A shell's centre is the mean energy of the middle 80% of its filled states, over all its element's atoms, and its marks are the means around their 10% and 90% points. Its count includes its share of the bonds, so a formally empty shell has one too.", "Energies are from the valence-band top, and states are counted down to −17 eV. A shell may have gaps between its marks, so its centre is a mean and needn't be a level. Weight in a distant band can pull a mark far out, and the centre too.", "The shares of the highest filled and the lowest empty state are means over any states that are degenerate with them. Those within 0.3 eV can differ, since a flatter band nearby can outweigh that state.", "The rest of the states lies in shells that aren't named, such as most elements' outer s, or in no orbital, as between the atoms.", "These states are calculated without spin–orbit coupling, which would split Bi 6p, I 5p and In 5p, and could mix or swap the make-up of the band edges.", "The remaining notes are on the crystal's structure and ground state.", "The ground state's two gaps alone don't show whether spin–orbit coupling has inverted the bands.", "Without spin–orbit coupling, the gap in r²SCAN+rVV10 of a compound of Pb, Bi or Po can be far wider than the real one, as it is in PbTe and Bi₂Te₃.", "With spin–orbit coupling a gap in r²SCAN+rVV10 is usually too narrow, unless the bands are inverted, so it needn't be nearer the real one than the gap without."], "structure": {"cell": {"a": 8.37, "c": 21.096}, "sites": [["Bi", "3a", 0, 0, 0], ["In", "3a", 0, 0, 0.2047], ["In", "3a", 0, 0, 0.6991], ["Ga", "3a", 0, 0, 0.4968], ["I", "9b", 0.0139, 0.6087, 0.7544], ["I", "9b", 0.0689, 0.3312, 0.586]], "relaxed_in": "r²SCAN+rVV10", "starting_structure": "a calculated one from the Alexandria database"}, "values": {"filled_shells": {"Bi 6s": {"electrons_per_atom": 2.0, "centre_eV": -11.27, "lower_mark_eV": -13.7, "upper_mark_eV": -5.5}, "Bi 6p": {"electrons_per_atom": 2.3, "centre_eV": null, "lower_mark_eV": null, "upper_mark_eV": -2.3}, "In 5s": {"electrons_per_atom": 2.0, "centre_eV": -3.26, "lower_mark_eV": -4.9, "upper_mark_eV": -0.9}, "In 5p": {"electrons_per_atom": 0.9, "centre_eV": null, "lower_mark_eV": null, "upper_mark_eV": -1.9}, "Ga 4s": {"electrons_per_atom": 1.9, "centre_eV": -4.09, "lower_mark_eV": -6.5, "upper_mark_eV": -0.6}, "Ga 4p": {"electrons_per_atom": 1.2, "centre_eV": null, "lower_mark_eV": null, "upper_mark_eV": -2.2}, "I 5p": {"electrons_per_atom": 5.2, "centre_eV": -2.56, "lower_mark_eV": -4.6, "upper_mark_eV": -1.3}}, "shares_within_0.3_eV_of_the_valence_band_top_percent": {"I 5p": 56, "Ga 4s": 28, "Bi 6p": 4, "In 5s": 4, "Bi 6s": 4, "Ga 4p": 1, "In 5p": 1, "the rest": 2}, "shares_within_0.3_eV_of_the_conduction_band_bottom_percent": {"Bi 6p": 46, "Ga 4p": 21, "I 5p": 17, "In 5p": 4, "the rest": 11}, "shares_of_the_highest_filled_state_percent": {"I 5p": 58, "Ga 4s": 33, "Bi 6s": 5, "In 5s": 1, "Bi 6p": 1, "the rest": 1}, "shares_of_the_lowest_empty_state_percent": {"Bi 6p": 49, "Ga 4p": 25, "I 5p": 14, "In 5p": 1, "the rest": 11}}, "ground_state": {"method": "r²SCAN+rVV10", "program": "our DFT code", "energy_above_hull_meV_per_atom": 97, "magnetic_order": "none"}, "notes_on_the_results": {"notes": ["Part of Bi 6p lies far down, among the s bands, which pull its lower mark down to −10.9 eV, and can pull its centre too, which comes out at −4.56 eV, so neither is given as a value.", "Part of In 5p lies far down, among the s bands, which pull its lower mark down to −13.0 eV, and can pull its centre too, which comes out at −3.99 eV, so neither is given as a value.", "Part of Ga 4p lies far down, among the s bands, which pull its lower mark down to −12.9 eV, and can pull its centre too, which comes out at −5.00 eV, so neither is given as a value."]}, "run_times": {"this_property": ["Our DFT code, r²SCAN+rVV10 single point with density of states (10 atoms, 4×4×4 k-mesh, 8×8×8 k-mesh for the density of states): 33 s on 16 vCPUs (AMD EPYC)."]}}